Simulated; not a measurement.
{"formula": "Hf2V2GeSi", "space_group": "P4mm", "property": "orbital make-up of the electronic states", "method": {"name": "r²SCAN, with Löwdin's projections of the states", "program": "our DFT code", "known_error": "In our tests on 61 crystals, our DFT code and VASP agreed within 0.05 eV on a centre and 1 point on a share nine times in ten, but another choice of orbitals often changes a share by 10 to 60% of itself, and typically moves a centre by 0.1 eV, or by 0.3 for an early metal's d and 0.7 for a metal's p."}, "notes": ["Our DFT code projects the states on free atoms' orbitals, made orthogonal by Löwdin's method, and our own script averages over energy, so counts and shares are approximate.", "A shell's centre is the mean energy of the middle 80% of its filled states, over all its element's atoms, and its marks are the means around their 10% and 90% points. Its count includes its share of the bonds, so a formally empty shell has one too.", "Energies are from the Fermi level, and states are counted down to −17 eV. A shell may have gaps between its marks, so its centre is a mean and needn't be a level. Weight in a distant band can pull a mark far out, and the centre too.", "Densities of states are of both spins, and are converged to about 5%, except beside narrow peaks and in dips. Those at the Fermi level are averaged over about 0.1 eV, so beside a steep edge they take in its tail.", "The rest of the states lies in shells that aren't named, such as most elements' outer s, or in no orbital, as between the atoms. Most metals' empty p shells aren't projected on, so their neighbours' counts and shares take in part of that weight.", "These states are calculated without spin–orbit coupling, which would split Hf 5d."], "values": {"filled_shells": {"Hf 5d": {"electrons_per_atom": 3.2, "centre_eV": -2.17, "lower_mark_eV": -6.4, "upper_mark_eV": -0.6}, "V 3d": {"electrons_per_atom": 4.0, "centre_eV": -1.62, "lower_mark_eV": -3.9, "upper_mark_eV": -0.5}, "Ge 4s": {"electrons_per_atom": 1.3, "centre_eV": -9.44, "lower_mark_eV": -10.5, "upper_mark_eV": -6.8}, "Ge 4p": {"electrons_per_atom": 3.2, "centre_eV": -3.28, "lower_mark_eV": -5.2, "upper_mark_eV": -1.5}, "Si 3p": {"electrons_per_atom": 3.1, "centre_eV": -3.23, "lower_mark_eV": -5.2, "upper_mark_eV": -1.5}}, "states_at_the_fermi_level_per_eV_per_atom": 0.37, "mean_states_per_eV_per_atom_in_ranges_from_the_fermi_level": {"−1.5 to 0 eV": 0.93, "−0.3 to 0 eV": 0.42, "0 to 0.3 eV": 0.38, "0 to 1.5 eV": 0.61}, "shares_at_the_fermi_level_percent": {"V 3d": 61, "Hf 5d": 31, "Ge 4p": 2, "Si 3p": 2, "the rest": 4}, "states_at_the_fermi_level_per_eV_per_atom_of_its_element": {"Hf 5d": 0.35, "V 3d": 0.68, "Ge 4s": 0.003, "Ge 4p": 0.04, "Si 3p": 0.034}}, "structure": {"cell": {"a": 3.663, "c": 7.206}, "sites": [["Hf", "1a", 0, 0, 0], ["Hf", "1b", 0.5, 0.5, 0.2771], ["V", "2c", 0.5, 0, 0.6464], ["Ge", "1a", 0, 0, 0.3939], ["Si", "1b", 0.5, 0.5, 0.8897]], "relaxed_in": "r²SCAN", "starting_structure": "a calculated one from the Open Quantum Materials Database"}, "ground_state": {"method": "r²SCAN", "program": "our DFT code", "energy_above_hull_meV_per_atom": 0, "magnetic_order": "none"}, "notes_on_the_results": {"notes": ["Within 1.5 eV of the Fermi level the density of states, per eV and atom and averaged over about 0.1 eV, is highest (1.96) at the lower end of that range. Within 1.5 eV of the Fermi level it is lowest (0.36) at +0.50 eV."]}, "run_times": {"this_property": ["Our DFT code, r²SCAN single point with density of states (6 atoms, 500 k-points, 2,916-point k-mesh for the density of states): 77 s on 4 vCPUs (AMD EPYC)."]}}